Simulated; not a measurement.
{"fragment": "Zn(Me-amd)", "formula": "ZnC4H9N2", "abbreviations": {"Me-amd": "N,N'-dimethylacetamidinate, C4H9N2"}, "face": "Ir(111)", "about": "Part of a network of reactions for the thermal atomic layer deposition of Ir on itself. The slab was cut from the crystal at rev-vdW-DF2's lattice (a = 3.859 Å), and is 11.1 Å thick, with its lowest 67% of atoms held. In rev-vdW-DF2's tests of this slab with Cl, CO and an adatom, a finer k-mesh than the energies' moved an energy of adsorption by up to 0.02 eV (1.0%), a wider cell (where the site was the same) by 0.05 eV (2.3%), and more held layers by 0.06 eV (2.9%), where the percentages are of those energies' mean size.", "method": "Plane-wave PAW DFT. rev-vdW-DF2 made the structures and vibrations, from starts that learned potentials proposed, and r²SCAN+rVV10, optB88-vdW and RPBE are single points on those structures. optB88-vdW is close kin to rev-vdW-DF2, so their agreement shows little, and RPBE has no dispersion, so it binds large fragments too weakly. A star marks what is adsorbed. Each fragment is alone in its cell on a clean face, where a film that grows is crowded and rough. Energies are electronic, with no zero-point energy unless they say so. The slab is Ir96, with its lowest 64 atoms held, in a cell of 1.03 nm² by 30 Å, with a dipole correction. Its k-mesh is 2×2 shifted for structures and 3×3 shifted for energies, which are extrapolated from a Gaussian smearing of 0.2 eV. Each energy had a search for lower electronic states. rev-vdW-DF2's also tested for a magnet, and the other methods have spin only where it found one. Free molecules and solids were relaxed in rev-vdW-DF2 too, in cells and meshes of their own, and each method has one cutoff for them and the slab. Atoms count as bonded within 1.22 times the sum of their covalent radii plus 0.1 Å, and hollows of different stacking aren't told apart. Wavenumbers are with the slab held still, so by the reduced mass the stretch of a bond to one of its atoms is too low, by up to about half where that atom is much the lighter.", "search": "The learned potential PET-MAD relaxed 112 starts, which were made by docking it at random sites. It then tried 96 changes to the lowest. Another learned potential relaxed 144 more starts. DFT relaxed 5 of the proposed structures.", "known_errors": ["Against 9 binding energies of H, O and small molecules on Ru, Rh and Ir, derived from measurements, the mean absolute error was 0.33 eV (29% of the mean size) in rev-vdW-DF2, 0.49 (43%) in r²SCAN+rVV10, 0.33 (29%) in optB88-vdW and 0.29 (25%) in RPBE. In rev-vdW-DF2, all of them were too strong. RPBE's error is mostly that of NH₃ and two alkanes, which it binds too weakly or not at all. In rev-vdW-DF2, 7 differences between them of over 0.2 eV (0.61 on average) were 25% off, and 100% had the right sign. So rev-vdW-DF2 missed our pass mark (0.2 eV and 25%, with differences under 50% off and 85% right in sign). Trends between faces are barely tested. No measured case had a halogen, a precursor or a large ligand, or was on Mo or a compound.", "In all 26 whole reactions that were checked against tabulated enthalpies (of metal halides, carbonyls and RuO₄), all four methods put the way from the gaseous precursor to the film too far uphill, by a mean 1.6 to 1.9 eV a molecule (47% to 57% of the mean size). Their spread doesn't show this error, and how it's shared among the steps is unknown.", "A random 75 early fragments were searched again, about three times as hard and from another seed. In rev-vdW-DF2 that found a state over 0.1 eV lower (3% of a mean formation energy) in 6 of them, by at most 0.8 eV. The larger ones among them had had about 50 to 65 starts on PET-MAD, where later ones have 112."], "first_starts_that_became_something_else_on_PET-MAD": {"Zn* + Me-amd*": 4}, "formation_energy_eV": {"reaction": "Zn(solid) + 4 CH4(g) + 2 NH3(g) → Zn(Me-amd)* + 6.5 H2(g)", "rev-vdW-DF2": 2.37, "r²SCAN+rVV10": 2.67, "optB88-vdW": 2.29, "RPBE": 4.83, "range": "2.54 eV, 84% of their mean size (0.38 eV without RPBE)", "signs": "agree"}, "in_rev-vdW-DF2": {"bonded": "Zn to 3 Ir; N to 1 Ir (×2)", "bonds_to_the_slab_Å": {"Zn1–Ir(s)": [2.5, 2.5, 2.93], "N6–Ir(s)": [2.14], "N12–Ir(s)": [2.08]}, "own_bonds_Å": {"Zn1–N6": 2.27, "C2–N6": 1.47, "N6–C7": 1.37, "C7–C8": 1.51, "C7–N12": 1.32, "N12–C13": 1.47}, "bader_charge_e": 0.2, "bader_charges_e": {"Zn1": 0.48, "C2": 0.3, "N6": -1.05, "C7": 0.98, "C8": 0.02, "N12": -1.06, "C13": 0.31}, "work_function_eV": {"clean": 5.75, "with_it": 3.88}, "d_band_centre_of_the_bonded_atoms_when_clean_eV": -2.13, "largest_move_of_a_slab_atom_Å": 0.11, "wavenumbers_cm-1": "35 67 90 111 117 133 157 190 208 242 250 268 289 333 396 462 518 537 618 806 953 1000 1014 1074 1081 1099 1119 1128 1306 1354 1370 1391 1402 1417 1419 1428 1440 1462 1504 2886 2905 2949 2956 2968 2987 2993 3016 3084", "poses_and_their_eV_above_it_on_the_structures_mesh": [["Zn to 3 Ir; N to 1 Ir (×2)", 0.0], ["Zn to 3 Ir; N to 1 Ir (×2); C to 1 Ir", 0.27]], "structure_Å": "Zn1 0.00 0.00 2.04; C2 2.87 -0.48 2.95; H3 3.87 -0.92 2.84; H4 2.89 0.52 2.50; H5 2.63 -0.37 4.02; N6 1.86 -1.28 2.24; C7 1.48 -2.47 2.81; C8 1.97 -2.78 4.21; H9 1.81 -3.83 4.47; H10 3.05 -2.58 4.26; H11 1.48 -2.15 4.97; N12 0.70 -3.33 2.17; C13 0.09 -4.42 2.94; H14 -0.82 -4.74 2.41; H15 0.76 -5.29 3.01; H16 -0.21 -4.09 3.94; Ir(s) -0.94 -1.09 0.00; Ir(s) 1.90 -1.08 0.11; Ir(s) 0.52 1.37 0.02; Ir(s) 0.51 -3.43 0.11"}, "doubts": ["Some of these results are doubtful; see the notes after them."], "notes_on_the_results": {"doubts": ["In DFT 2 of its 5 starts didn't stay whole, and the lowest of those became Zn* + Me-amd*, so this minimum may be a high and short-lived one, whose energy is no guide to how strongly the face binds it."]}, "run_times": ["a search for a fragment's poses with the learned potential PET-MAD (112 atoms): 862 s on 16 vCPUs (AMD EPYC).", "relaxations with a learned potential, and not DFT (112 atoms): 29 s on one shared H100.", "rev-vdW-DF2 relaxation of a slab, 6 runs (96 to 112 atoms): 58 to 442 s each on 16 vCPUs (AMD EPYC, Intel Xeon).", "rev-vdW-DF2 single point on a slab, with a search for lower electronic states, 3 runs (96 to 112 atoms): 37 to 602 s each on 16 vCPUs (AMD EPYC).", "r²SCAN+rVV10 single point on a slab, with a search for lower electronic states, 2 runs (96 to 112 atoms): 276 to 338 s each on 16 vCPUs (AMD EPYC).", "optB88-vdW single point on a slab, with a search for lower electronic states, 2 runs (96 to 112 atoms): 70 to 78 s each on 16 vCPUs (AMD EPYC).", "RPBE single point on a slab, with a search for lower electronic states, 2 runs (96 to 112 atoms): 52 to 56 s each on 16 vCPUs (AMD EPYC).", "rev-vdW-DF2 force constants of an adsorbate by finite differences in the DFT code, 3 runs (112 atoms): 761 to 1,383 s each on 16 vCPUs (AMD EPYC, Intel Xeon)."]}